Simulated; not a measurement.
{"formula": "BaNdFe2O5", "space_group": "Pmma", "property": "a calculation that gave no result", "of": {"calculation": "the electrons' response", "settings": {"functional": "hse06"}}, "method": {"name": "the electrons' response in HSE06, for the crystal as relaxed in r²SCAN+U (U = 2.5 eV on Fe)", "program": "our DFT code"}, "notes": ["The remaining notes are on the crystal's structure and ground state.", "A measured crystal that otherwise matches it is reported with a distortion to a lower symmetry, which the calculated one lacks.", "Nd is calculated as trivalent, with its 4f electrons held in the core, so their moment and levels are left out. Its PAW file is pslibrary's, regenerated with an added f projector that was set by agreement with VASP.", "In our tests on oxides, the gap in r²SCAN with a U missed measured ones by 0.5 eV on average, and was about as often too wide as too narrow.", "r²SCAN+U can choose the wrong magnetic order, or give one to a crystal that really has none."], "caution": "The crystal's structure or ground state is in some doubt; see the notes after the results.", "structure": {"cell": {"a": 8.189, "b": 3.89, "c": 7.67}, "sites": [["Ba", "2a", 0, 0, 0], ["Nd", "2c", 0, 0, 0.5], ["Fe", "2f", 0.25, 0.5, 0.2489], ["Fe", "2f", 0.25, 0.5, 0.7366], ["O", "2e", 0.25, 0, 0.3072], ["O", "2e", 0.25, 0, 0.6866], ["O", "2f", 0.25, 0.5, 0.004], ["O", "4j", 0.0137, 0.5, 0.3021]], "relaxed_in": "r²SCAN+U (U = 2.5 eV on Fe)", "starting_structure": "a measured one from the Crystallography Open Database"}, "ground_state": {"method": "r²SCAN+U", "program": "our DFT code", "energy_above_hull_meV_per_atom": 2, "magnetic_order_without_4f_moments": "antiferromagnetic"}, "notes_on_the_results": {"notes": ["It was stopped before it finished.", "The remaining notes are on the crystal's structure and ground state.", "The crystal's relaxation began in space group Pmc2_1 with 18 atoms in the primitive cell, and ended within 0.03 Å of the higher symmetry of space group Pmma.", "The lowest calculated mixture of competing phases rests on the fitted energy of Fe, with which that metal's compounds are usually off by 0.1 eV for each of its atoms, and seldom by over 0.3. Alloys and other metal-rich compounds of Fe are left out in r²SCAN+U, and one of them might lower the mixture."]}, "run_times": {"this_calculation": ["Our DFT code, HSE06 single point (36 atoms, 3×3×3 k-mesh, spin-polarised): 17 min on 16 vCPUs (Intel Xeon).", "Our DFT code, HSE06 DFPT permittivity and Born charges with their ground state, unfinished (36 atoms, 3×3×3 k-mesh, spin-polarised): 10 h on 32 vCPUs (Intel Xeon).", "Together these used 324 vCPU-hours."]}}